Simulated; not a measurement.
{"material": "YZn₃ on diamond(001)", "family": "contacts to diamond", "design": {"semiconductor": "diamond", "face": "(001)", "contact": "YZn3", "termination": null}, "name": "YZn₃ on diamond(001)", "semiconductor": "diamond", "semiconductor_face": "(001)", "contact": "YZn3", "contact_structure": "relaxed from COD 2106397", "contact_space_group": "Pnma", "spin": "none, so any magnetic order is left out", "terminating_element": null, "segregated_element": null, "method": "Periodic cells of alternating semiconductor and contact, each with two interfaces and its own orientation of the contact, which takes the strain. The learned potential PET-MAD chose each cell's endings and arrangement. Our DFT code then relaxed all but the semiconductor's middle in r²SCAN (PAW, 480 eV). A barrier joins r²SCAN's Fermi level to the bulk's HSE06 band edges through the electrostatic potential in that middle, with spin–orbit coupling in the valence edge. It and the interface energy are means of the cell's two interfaces. The interface energy is against the bulk semiconductor and the strained contact, whose strain energy is the learned potential's, at the chemical potentials given, which are in the middle of any range that is left free, and against the pure element for any added atoms. That with no reservoir has each cell at the potentials that favour it least, of those that the two crystals allow. A relaxation has settled once its forces are under 0.12 eV/Å and the next step promises under 0.03 eV, or once they are under 0.35 eV/Å and two steps have gained under 0.03 eV.", "check_against_measurements": {"summary": "This method failed its comparison with measurements on such contacts. Against published hole barriers of 38 contacts on bare or terminated diamond, it was 0.62 eV off (root mean square), and 0.31 eV too high on average. The difference between two contacts or terminations was 0.66 eV off, which ties with the 0.67 eV of predicting none. Compounds and interface energies are unchecked. That comparison came before terminated faces were made to keep their order, and a rerun of most of those cases was no better. The calculated gap is 5.30 eV, against a measured 5.47 (as quoted by Baumann and Nemanich, Journal of Applied Physics 83, 2072, 1998). So these values are this method's, and aren't known to be a real contact's.", "properties": {}}, "notes": ["with one cell, the barrier is that of the arrangement found, and another search could give a different one", "every interface is clean and at 0 K; the search lets the outer 3 to 4 Å of each crystal mix, which for a reactive metal can take up most or all of the contact, as that may be only 11 Å thick", "the search is short and can miss the lowest arrangement, and the barriers have no image lowering or band bending", "the k-mesh is shifted to leave out the zone's centre, so states at a band's very edge aren't sampled; a negative barrier means that the Fermi level lies in the band, and its size is rough", "VASP supplied the band edges' small steps from the k-mesh to the true extrema, and the spin–orbit shift"], "electron_barrier_eV": 4.46, "hole_barrier_eV": 0.84, "hse06_band_gap_eV": 5.3, "interface_energy_J_per_m2": 3.93, "interface_energy_with_no_reservoir_J_per_m2": 4.09, "values_are": "means over the cells", "cells_without_a_result": 0, "barrier_standard_error_eV": 0.14, "barrier_standard_error_is": "from the 0.14 eV by which such a contact's cells usually scatter", "chemical_potentials_against_the_elements_eV": {"C": 0.0, "Y": -0.83, "Zn": -0.28}, "cells": [{"contact_face": "(001)", "contact_strains_percent": [5.1, -5.9], "area_angstrom2": 57.1, "formula": "C162Y12Zn32", "electron_barrier_eV": 4.46, "hole_barrier_eV": 0.84, "interface_energy_J_per_m2": 3.93, "rough_electron_barriers_at_the_semiconductors_upper_and_lower_faces_from_the_field_in_its_middle_eV": [4.39, 4.53], "k_mesh": [4, 4, 1], "largest_force_eV_per_angstrom": 0.178, "relaxation_settled": true, "thickest_mixed_layer_angstrom": 0.0, "contact_atoms": 44, "contact_atoms_over_3.6_angstrom_from_the_semiconductors": 32, "structure_from_the_learned_potential": {"lattice_angstrom": [[-7.553, 0.0, 0.0], [-2.518, -7.553, 0.0], [1.476, -2.858, 30.982]], "species": ["Zn", "Zn", "Zn", "Y", "Zn", "Zn", "Zn", "Zn", "Zn", "Y", "Y", "Y", "Zn", "Zn", "C", "C", "C", "C", "C", "C", "C", "C", "C", "C", "C", "C", "C", "C", "C", "C", "C", "C", "C", "C", "C", "C", "C", "C", "C", "C", "C", "C", "C", "C", "C", "C", "C", "C", "C", "C", "C", "C", "C", "C", "C", "C", "C", "C", "C", "C", "C", "C", "C", "C", "C", "C", "C", "C", "C", "C", "C", "C", "C", "C", "C", "C", "C", "C", "C", "C", "C", "C", "C", "C", "C", "C", "C", "C", "C", "C", "C", "C", "C", "C", "C", "C", "C", "C", "C", "C", "C", "C", "C", "C", "C", "C", "C", "C", "C", "C", "C", "C", "C", "C", "C", "C", "C", "C", "C", "C", "C", "C", "C", "C", "C", "C", "C", "C", "C", "C", "C", "C", "C", "C", "C", "C", "C", "C", "C", "C", "C", "C", "C", "C", "C", "C", "C", "C", "C", "C", "C", "C", "C", "C", "C", "C", "C", "C", "C", "C", "C", "C", "C", "C", "C", "C", "C", "C", "C", "C", "C", "C", "C", "C", "C", "C", "Zn", "Zn", "Zn", "Y", "Y", "Y", "Zn", "Zn", "Zn", "Zn", "Y", "Zn", "Zn", "Zn", "Zn", "Zn", "Zn", "Zn", "Zn", "Zn", "Y", "Y", "Y", "Y", "Zn", "Zn", "Zn", "Zn", "Zn", "Zn"], "cartesian_positions_angstrom": [[-5.048, -4.286, -12.716], [-0.327, -0.612, -12.729], [-7.051, -5.954, -12.585], [-2.771, -2.393, -12.166], [-5.475, -1.108, -11.966], [-7.512, -3.492, -11.899], [-2.644, -5.541, -11.794], [-4.882, -6.903, -11.614], [-1.621, -3.812, -9.886], [-5.193, -3.685, -9.691], [-7.747, -1.248, -9.652], [-7.679, -6.343, -9.632], [-3.586, -6.056, -9.439], [-3.386, -1.188, -9.466], [-1.273, -0.015, -8.045], [-6.287, -5.367, -7.986], [-6.283, -2.17, -7.985], [-6.284, -0.396, -7.971], [-6.279, -7.203, -7.96], [-3.785, -4.612, -7.947], [-8.814, -4.606, -7.944], [-3.77, -2.87, -7.945], [-1.254, -2.969, -7.935], [-0.025, -0.071, -7.181], [-5.012, -7.481, -7.176], [-7.55, -5.027, -7.149], [-5.034, 0.003, -7.145], [-7.545, -2.526, -7.144], [-2.514, -2.607, -7.137], [-2.525, -4.932, -7.138], [-5.031, -2.504, -7.135], [-5.042, -5.008, -7.136], [-2.516, -6.274, -6.298], [-2.522, -1.27, -6.296], [-7.624, -6.285, -6.247], [-4.978, -1.248, -6.231], [-7.479, -3.77, -6.219], [-7.606, -1.276, -6.212], [-4.985, -6.261, -6.213], [-5.099, -3.762, -6.211], [-2.515, -3.77, -6.141], [-3.757, -6.29, -5.351], [-3.758, -1.264, -5.356], [-6.307, -6.286, -5.364], [-6.295, -1.255, -5.353], [-1.285, -1.256, -5.353], [-8.831, -6.277, -5.356], [-8.789, -3.768, -5.316], [-6.292, -3.771, -5.306], [-3.786, -3.777, -5.32], [-6.304, 0.012, -4.461], [-3.776, -7.55, -4.457], [-3.768, 0.004, -4.464], [-3.779, -5.039, -4.448], [-3.777, -2.516, -4.444], [-8.809, -5.028, -4.441], [-6.299, -5.038, -4.445], [-1.253, -2.503, -4.44], [-6.293, -2.506, -4.443], [-2.518, -5.036, -3.561], [-2.518, -2.518, -3.561], [-7.553, -5.036, -3.561], [-7.553, -2.518, -3.561], [-7.553, 0.0, -3.561], [-5.036, -5.036, -3.561], [-5.036, -2.518, -3.561], [-5.036, 0.0, -3.561], [-2.518, 0.0, -3.561], [-2.518, -3.777, -2.67], [-2.518, -1.259, -2.67], [-7.553, -3.777, -2.67], [-7.553, -1.259, -2.67], [-2.518, -6.294, -2.67], [-5.036, -3.777, -2.67], [-5.036, -1.259, -2.67], [-7.553, -6.294, -2.67], [-5.036, -6.294, -2.67], [-8.812, -6.294, -1.78], [-1.259, -3.777, -1.78], [-6.294, -6.294, -1.78], [-6.294, -3.777, -1.78], [-6.294, -1.259, -1.78], [-3.777, -6.294, -1.78], [-3.777, -3.777, -1.78], [-3.777, -1.259, -1.78], [-1.259, -1.259, -1.78], [-8.812, -5.036, -0.89], [-1.259, -2.518, -0.89], [-6.294, -5.036, -0.89], [-6.294, -2.518, -0.89], [-6.294, 0.0, -0.89], [-3.777, -5.036, -0.89], [-3.777, -2.518, -0.89], [-3.777, 0.0, -0.89], [-1.259, 0.0, -0.89], [-7.553, -7.553, 0.0], [-7.553, -5.036, 0.0], [-5.036, -7.553, 0.0], [-5.036, -5.036, 0.0], [-5.036, -2.518, 0.0], [-2.518, -7.553, 0.0], [-2.518, -5.036, 0.0], [-2.518, -2.518, 0.0], [-7.553, -2.518, 0.0], [-7.553, -6.294, 0.89], [-7.553, -3.777, 0.89], [-5.036, -6.294, 0.89], [-5.036, -3.777, 0.89], [-5.036, -1.259, 0.89], [-2.518, -6.294, 0.89], [-2.518, -3.777, 0.89], [-2.518, -1.259, 0.89], [-7.553, -1.259, 0.89], [-3.777, -1.259, 1.78], [-6.294, -6.294, 1.78], [-1.259, -1.259, 1.78], [-3.777, -6.294, 1.78], [-3.777, -3.777, 1.78], [-6.294, -1.259, 1.78], [-8.812, -6.294, 1.78], [-8.812, -3.777, 1.78], [-6.294, -3.777, 1.78], [-6.294, -7.553, 2.67], [-6.294, -5.036, 2.67], [-3.777, -7.553, 2.67], [-3.777, -5.036, 2.67], [-3.777, -2.518, 2.67], [-8.812, -7.553, 2.67], [-8.812, -5.036, 2.67], [-1.259, -2.518, 2.67], [-6.294, -2.518, 2.67], [-2.518, -2.518, 3.561], [-2.518, 0.0, 3.561], [-7.553, -2.518, 3.561], [-2.518, -7.553, 3.561], [-2.518, -5.036, 3.561], [-5.036, -2.518, 3.561], [-7.553, -7.553, 3.561], [-7.553, -5.036, 3.561], [-5.036, -5.036, 3.561], [-7.551, -1.26, 4.43], [-2.505, -1.26, 4.43], [-5.056, -1.256, 4.43], [-5.044, -6.301, 4.462], [-5.016, -3.776, 4.46], [-2.533, -3.774, 4.458], [-7.531, -6.295, 4.463], [-2.526, -6.298, 4.47], [-7.559, -3.772, 4.471], [-3.776, -1.256, 5.244], [-3.829, -6.314, 5.334], [-6.355, -1.245, 5.332], [-1.206, -1.27, 5.32], [-1.322, -3.768, 5.351], [-8.75, -6.297, 5.338], [-6.248, -3.752, 5.326], [-3.764, -3.763, 5.392], [-6.294, -6.314, 5.402], [-3.778, -0.097, 6.234], [-3.786, -2.427, 6.241], [-1.251, -0.025, 6.24], [-8.813, -7.551, 6.255], [-1.27, -2.514, 6.258], [-6.305, -2.491, 6.25], [-8.807, -5.04, 6.268], [-3.795, -5.091, 6.295], [-6.272, -4.949, 6.306], [-2.506, -0.39, 7.055], [-2.535, -7.245, 7.079], [-2.52, -2.167, 7.057], [-5.05, -2.091, 7.078], [-2.525, -5.414, 7.092], [-7.575, -2.81, 7.089], [-5.026, -0.399, 7.082], [-7.567, -4.639, 7.116], [-5.006, -5.02, 7.156], [-5.012, -6.455, 8.558], [-3.078, -4.196, 8.699], [-7.85, -1.312, 8.681], [-8.564, -6.358, 8.673], [-6.138, -3.744, 8.767], [-3.677, -1.378, 8.982], [-1.321, -2.602, 10.896], [-5.962, -1.278, 11.059], [-6.464, -6.378, 10.955], [-3.928, -3.761, 11.104], [-3.574, -7.108, 11.157], [-6.721, -3.841, 11.728], [-8.83, -5.22, 11.644], [-3.435, -1.305, 11.967], [-7.404, -1.494, 13.168], [-4.926, -5.165, 13.103], [-2.038, -0.279, 13.832], [-6.888, -3.918, 14.201], [-2.682, -6.269, 13.788], [-5.046, -2.429, 13.622], [-2.28, -3.378, 13.909], [-7.455, -6.984, 13.85], [-7.583, -1.507, 16.198], [-4.979, -5.421, 16.242], [-2.952, -0.896, 15.929], [-7.822, -4.534, 16.273], [-4.829, -2.421, 16.421], [-2.142, -6.12, 16.143], [-2.52, -3.369, 16.902], [-7.502, -7.32, 17.014]]}, "structure_relaxed_in_r2scan": {"lattice_angstrom": [[-7.553, 0.0, 0.0], [-2.518, -7.553, 0.0], [1.686, -2.616, 31.052]], "species": ["Zn", "Zn", "Zn", "Y", "Zn", "Zn", "Zn", "Zn", "Zn", "Y", "Y", "Y", "Zn", "Zn", "C", "C", "C", "C", "C", "C", "C", "C", "C", "C", "C", "C", "C", "C", "C", "C", "C", "C", "C", "C", "C", "C", "C", "C", "C", "C", "C", "C", "C", "C", "C", "C", "C", "C", "C", "C", "C", "C", "C", "C", "C", "C", "C", "C", "C", "C", "C", "C", "C", "C", "C", "C", "C", "C", "C", "C", "C", "C", "C", "C", "C", "C", "C", "C", "C", "C", "C", "C", "C", "C", "C", "C", "C", "C", "C", "C", "C", "C", "C", "C", "C", "C", "C", "C", "C", "C", "C", "C", "C", "C", "C", "C", "C", "C", "C", "C", "C", "C", "C", "C", "C", "C", "C", "C", "C", "C", "C", "C", "C", "C", "C", "C", "C", "C", "C", "C", "C", "C", "C", "C", "C", "C", "C", "C", "C", "C", "C", "C", "C", "C", "C", "C", "C", "C", "C", "C", "C", "C", "C", "C", "C", "C", "C", "C", "C", "C", "C", "C", "C", "C", "C", "C", "C", "C", "C", "C", "C", "C", "C", "C", "C", "C", "Zn", "Zn", "Zn", "Y", "Y", "Y", "Zn", "Zn", "Zn", "Zn", "Y", "Zn", "Zn", "Zn", "Zn", "Zn", "Zn", "Zn", "Zn", "Zn", "Y", "Y", "Y", "Y", "Zn", "Zn", "Zn", "Zn", "Zn", "Zn"], "cartesian_positions_angstrom": [[-5.039, -4.362, -12.653], [-0.24, -0.718, -12.838], [-6.878, -6.077, -12.722], [-2.742, -2.531, -12.173], [-5.579, -1.671, -12.015], [-7.613, -3.732, -11.902], [-2.745, -5.692, -11.831], [-4.892, -7.187, -11.511], [-1.597, -3.879, -9.855], [-5.254, -3.712, -9.628], [-7.766, -1.27, -9.7], [-7.694, -6.431, -9.677], [-3.384, -6.004, -9.419], [-3.337, -1.253, -9.449], [-1.263, -0.029, -8.046], [-6.297, -5.365, -8.011], [-6.29, -2.154, -7.981], [-6.286, -0.405, -7.987], [-6.284, -7.247, -7.976], [-3.788, -4.646, -7.947], [-8.816, -4.629, -7.953], [-3.777, -2.857, -7.941], [-1.266, -2.948, -7.942], [-0.013, -0.061, -7.173], [-5.012, -7.495, -7.183], [-7.546, -5.037, -7.152], [-5.032, -0.011, -7.14], [-7.548, -2.54, -7.138], [-2.518, -2.597, -7.128], [-2.522, -4.944, -7.129], [-5.036, -2.51, -7.122], [-5.047, -5.018, -7.136], [-2.508, -6.283, -6.293], [-2.519, -1.268, -6.283], [-7.613, -6.295, -6.243], [-4.981, -1.26, -6.226], [-7.488, -3.786, -6.218], [-7.599, -1.285, -6.226], [-4.992, -6.276, -6.225], [-5.096, -3.771, -6.212], [-2.524, -3.776, -6.15], [-3.758, -6.292, -5.354], [-3.761, -1.26, -5.349], [-6.299, -6.292, -5.362], [-6.295, -1.262, -5.351], [-1.272, -1.264, -5.354], [-8.83, -6.29, -5.353], [-8.799, -3.775, -5.325], [-6.294, -3.779, -5.31], [-3.793, -3.776, -5.319], [-6.302, 0.0, -4.459], [-3.777, -7.557, -4.459], [-3.768, 0.003, -4.46], [-3.777, -5.036, -4.446], [-3.778, -2.517, -4.444], [-8.81, -5.034, -4.448], [-6.296, -5.044, -4.446], [-1.258, -2.517, -4.446], [-6.294, -2.513, -4.445], [-2.518, -5.036, -3.561], [-2.518, -2.518, -3.561], [-7.553, -5.036, -3.561], [-7.553, -2.518, -3.561], [-7.553, 0.0, -3.561], [-5.036, -5.036, -3.561], [-5.036, -2.518, -3.561], [-5.036, 0.0, -3.561], [-2.518, 0.0, -3.561], [-2.518, -3.777, -2.67], [-2.518, -1.259, -2.67], [-7.553, -3.777, -2.67], [-7.553, -1.259, -2.67], [-2.518, -6.294, -2.67], [-5.036, -3.777, -2.67], [-5.036, -1.259, -2.67], [-7.553, -6.294, -2.67], [-5.036, -6.294, -2.67], [-8.812, -6.294, -1.78], [-1.259, -3.777, -1.78], [-6.294, -6.294, -1.78], [-6.294, -3.777, -1.78], [-6.294, -1.259, -1.78], [-3.777, -6.294, -1.78], [-3.777, -3.777, -1.78], [-3.777, -1.259, -1.78], [-1.259, -1.259, -1.78], [-8.812, -5.036, -0.89], [-1.259, -2.518, -0.89], [-6.294, -5.036, -0.89], [-6.294, -2.518, -0.89], [-6.294, 0.0, -0.89], [-3.777, -5.036, -0.89], [-3.777, -2.518, -0.89], [-3.777, 0.0, -0.89], [-1.259, 0.0, -0.89], [-7.553, -7.553, 0.0], [-7.553, -5.036, 0.0], [-5.036, -7.553, 0.0], [-5.036, -5.036, 0.0], [-5.036, -2.518, 0.0], [-2.518, -7.553, 0.0], [-2.518, -5.036, 0.0], [-2.518, -2.518, 0.0], [-7.553, -2.518, 0.0], [-7.553, -6.294, 0.89], [-7.553, -3.777, 0.89], [-5.036, -6.294, 0.89], [-5.036, -3.777, 0.89], [-5.036, -1.259, 0.89], [-2.518, -6.294, 0.89], [-2.518, -3.777, 0.89], [-2.518, -1.259, 0.89], [-7.553, -1.259, 0.89], [-3.777, -1.259, 1.78], [-6.294, -6.294, 1.78], [-1.259, -1.259, 1.78], [-3.777, -6.294, 1.78], [-3.777, -3.777, 1.78], [-6.294, -1.259, 1.78], [-8.812, -6.294, 1.78], [-8.812, -3.777, 1.78], [-6.294, -3.777, 1.78], [-6.294, -7.553, 2.67], [-6.294, -5.036, 2.67], [-3.777, -7.553, 2.67], [-3.777, -5.036, 2.67], [-3.777, -2.518, 2.67], [-8.812, -7.553, 2.67], [-8.812, -5.036, 2.67], [-1.259, -2.518, 2.67], [-6.294, -2.518, 2.67], [-2.518, -2.518, 3.561], [-2.518, 0.0, 3.561], [-7.553, -2.518, 3.561], [-2.518, -7.553, 3.561], [-2.518, -5.036, 3.561], [-5.036, -2.518, 3.561], [-7.553, -7.553, 3.561], [-7.553, -5.036, 3.561], [-5.036, -5.036, 3.561], [-7.561, -1.26, 4.437], [-2.503, -1.26, 4.439], [-5.044, -1.258, 4.441], [-5.051, -6.294, 4.459], [-5.024, -3.775, 4.458], [-2.529, -3.776, 4.458], [-7.539, -6.294, 4.458], [-2.512, -6.296, 4.46], [-7.554, -3.774, 4.462], [-3.758, -1.26, 5.279], [-3.812, -6.307, 5.317], [-6.351, -1.254, 5.327], [-1.227, -1.269, 5.344], [-1.306, -3.783, 5.341], [-8.752, -6.298, 5.348], [-6.254, -3.752, 5.332], [-3.774, -3.773, 5.38], [-6.309, -6.296, 5.389], [-3.768, -0.065, 6.238], [-3.778, -2.455, 6.24], [-1.259, 0.004, 6.245], [-8.81, -7.565, 6.246], [-1.274, -2.545, 6.264], [-6.304, -2.492, 6.24], [-8.806, -5.037, 6.26], [-3.79, -5.088, 6.27], [-6.279, -4.962, 6.288], [-2.505, -0.196, 7.064], [-2.526, -7.246, 7.079], [-2.524, -2.344, 7.088], [-5.043, -2.108, 7.075], [-2.52, -5.391, 7.08], [-7.568, -2.813, 7.086], [-5.023, -0.41, 7.084], [-7.552, -4.647, 7.122], [-5.019, -5.02, 7.128], [-5.006, -6.347, 8.628], [-2.969, -4.094, 8.613], [-7.891, -1.242, 8.629], [-8.526, -6.343, 8.67], [-6.134, -3.652, 8.822], [-3.63, -1.328, 8.916], [-1.204, -2.486, 10.804], [-5.878, -0.927, 11.079], [-6.34, -6.286, 10.915], [-3.649, -3.778, 11.049], [-3.535, -7.04, 11.154], [-6.812, -3.855, 11.879], [-8.833, -5.219, 11.57], [-3.293, -1.201, 11.894], [-7.287, -1.399, 13.218], [-4.845, -5.096, 13.083], [-1.944, -0.254, 13.862], [-6.626, -3.724, 14.358], [-2.593, -6.248, 13.824], [-4.919, -2.383, 13.233], [-2.114, -3.331, 13.844], [-7.334, -6.897, 13.846], [-7.643, -1.441, 16.315], [-4.921, -5.548, 16.236], [-2.992, -0.984, 15.866], [-7.732, -4.438, 16.291], [-4.888, -2.507, 16.004], [-2.033, -6.042, 16.193], [-2.596, -3.403, 16.876], [-7.444, -7.399, 17.054]]}}], "notes_on_the_results": {"notes": ["the search could add or remove atoms at the chemical potentials given, as if from a reservoir, and the interface energy includes what that gained; had the two crystals been their only source, with pure elements left over, the same cells would give 4.09 J/m², or less if those elements reacted in turn"]}, "run_times": ["structure search with the learned potential PET-MAD (206 atoms): 2,080 s on 16 vCPUs (AMD EPYC).", "r²SCAN relaxation in our DFT code (206 atoms): 431 s on 16 vCPUs (AMD EPYC).", "r²SCAN single point in our DFT code (206 atoms): 878 s on 16 vCPUs (AMD EPYC)."]}